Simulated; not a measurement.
{"formula": "Rb2MoO2F4", "space_group": "Ama2", "property": "point defect", "of": {"defect": "N on O's site"}, "method": {"name": "r²SCAN supercell at one k-point, searched from several starting structures in PBEsol, corrected for its size, and set against HSE06's band edges", "program": "VASP 6.6.1, with our DFT code for the band edges and the permittivity, and pydefect 0.10.1 for the correction", "known_error": "Twenty-four acceptors' levels were 0.26 eV from measured ones on average, and mostly too deep; formation energies were 0.5 eV off for Schottky and Frenkel pairs, nearly all in halides, and a like calculation of neutral oxygen vacancies was 0.8 eV off."}, "notes": ["Charges from +3 to −1 were calculated, in a supercell of 72 atoms whose images lie 10.4 Å apart. There, at one mean-value k-point, away from Γ, VASP relaxed 16 defect structures with PBEsol, and then, with r²SCAN, the best at each charge that the defect held. A relaxation stops, often at its first step in the second functional, once it is predicted to gain under 4 meV more in the first or 8 meV in the second, and that gain is counted. One that runs out of steps may have up to 50 meV left. The size correction (after Kumagai and Oba) uses a static permittivity of 6.1 to 7.8 by axis.", "Only the nearest neighbours are listed, so longer bonds may be left out.", "The remaining notes are on the crystal's structure and ground state.", "In a wide-gap oxide of Ti, V, Nb, Ta, Mo or W, the gap in r²SCAN is typically 0 to 15% below the measured edge of absorption, by our tests."], "caution": "Some of these results are doubtful; see the notes after them.", "structure": {"cell": {"a": 7.06, "b": 14.106, "c": 6.044}, "sites": [["Rb", "4b", 0.25, 0.0475, 0], ["Rb", "4b", 0.25, 0.2282, 0.4877], ["Mo", "4b", 0.25, 0.385, 0.0106], ["O", "8c", 0.0619, 0.3839, 0.1918], ["F", "4b", 0.25, 0.018, 0.458], ["F", "4b", 0.25, 0.2475, 0.974], ["F", "8c", 0.0694, 0.378, 0.7449]], "relaxed_in": "r²SCAN", "starting_structure": "a calculated one from the Materials Project"}, "values": {"stable_charges": null, "transition_levels": null, "formation_energy_with_fermi_level_at_valence_band_top_eV": null, "formation_energy_with_fermi_level_in_mid_gap_eV": null}, "ground_state": {"method": "r²SCAN", "program": "our DFT code", "energy_above_hull_meV_per_atom": 0, "magnetic_order": "none"}, "notes_on_the_results": {"notes": ["The band edges are HSE06's, by our DFT code, 5.1 eV apart. Aligned by the mean electrostatic potential, HSE06's valence-band top lies 0.81 eV below r²SCAN's, and its conduction-band bottom 0.44 eV above r²SCAN's, whose gap is 3.86 eV with the supercell's settings. Unless it is said below, a deep level stays put while those edges move, so its depth changes by that edge's shift.", "The defect's levels aren't settled, since at a charge of +3 and −1 a run didn't finish or didn't settle.", "The study goes on without counting those runs of the defect, so none of the numbers below is settled. As the Fermi level rises through the gap, the defect's charge goes from +2 to +1, then 0, then −1. (+2/+1) lies 1.35 eV above the valence-band top and 3.76 eV below the conduction-band bottom. (+1/0) isn't settled: it comes out 1.51 eV above the valence-band top and 3.60 eV below the conduction-band bottom, but would move towards the trapped hole's level by as much as that one is too deep. The crossing (+1/−1) doesn't depend on that, and lies 2.63 eV above the valence-band top. (0/−1) lies 3.75 eV above the valence-band top and 1.36 eV below the conduction-band bottom: its hole traps itself on and around one N (one with 1 Mo and 4 Rb neighbours). That comes from the closed shell's own orbital, counted from the band edge, which avoids the self-interaction that spreads such a carrier. This level moves with that edge, so HSE06's shift is no part of its depth.", "At a charge of −1, it has 1 Mo at 1.68 Å, where O had 1 Mo at 1.72 Å. At a charge of +1, it has 1 O at 1.40 Å and 1 Mo at 1.82 Å, where O had 1 Mo at 1.72 Å, and lies 0.9 Å off the site, and one F atom has moved 1.3 Å off its site. At a charge of +2, with one unpaired electron and 75% of the atoms' spin on one N and one O, it has 1 O at 1.28 Å, where O had 1 Mo at 1.72 Å (of which 1 Mo is now 1.96 Å away), and lies 0.9 Å off the site, and one F atom has moved 1.5 Å off its site. At a charge of 0 the defect has the trapped hole. 45% of its orbital is on one N, with 34% on one O and 12% on one Mo nearby. The N's bond to Mo, of 1.68 Å, lengthens by 0.06 Å, and its 4 bonds to Rb, of 2.95 to 3.10 Å, lengthen by between 0.10 and 0.13 Å.", "Formation energy, not settled: 2.77 eV with the Fermi level in mid-gap (−0.10 eV at the valence-band top and 1.41 eV at the conduction-band bottom), under the conditions of growth that favour the defect most, with chemical potentials, counted from the elements at 0 K, of −1.03 eV for N and −2.51 eV for O, in equilibrium with N₂ gas at 1000 K and 1 bar, solid RbF from the Materials Project, solid Rb₃Mo₂O₄F₅ (structure by analogy) and solid Rb₂MoOF₅ from Alexandria. Where the energy is below zero, the defect would form until it had moved the Fermi level.", "At a charge of 0 the defect can capture an electron from the conduction-band bottom, which frees 1.36 eV. Its luminescence isn't settled, since its levels aren't, so these numbers are only for information. The atoms then move, by 3.5 amu^½ Å in mass-weighted distance, and give 1.07 eV to phonons, so the emission peaks at 0.29 eV. Of that relaxation, 0.45 eV is the correction for the cell's size, mostly for the ions' polarisation beyond it. The motion and its forces are only those within the cell. By the forces that set off that motion, the phonons' mean energy is 61 meV, and so the Huang–Rhys factor is 18. That makes the band 0.60 eV wide at half its height in the cold, and 0.66 eV at 300 K. The two states' parabolas cross 0.02 eV up, which is the classical barrier to capture without light. Any error in HSE06's gap passes into these energies.", "At a charge of +3 and −1 at least one starting structure didn't settle, or rearranged the whole cell, and is left out.", "Another form of this crystal is 1 meV per atom lower, so this one may be unstable to a distortion that this supercell can't hold."]}, "run_times": {"this_property": ["Our DFT code, r²SCAN single point (18 atoms, 36 k-points): 19 s on 4 vCPUs (Intel Xeon).", "Our DFT code, HSE06 single point with band energies (18 atoms, 3×3×3 k-mesh, bands at 2 k-points): 37 s on 16 vCPUs (AMD EPYC).", "Our DFT code, r²SCAN single point with band energies (18 atoms, 72 k-points, bands at 4 k-points): 32 s on 4 vCPUs (Intel Xeon).", "Our DFT code, r²SCAN DFPT Γ-point phonons, permittivity and Born charges with their ground state (18 atoms, 36 k-points, further k-points of its own for the field's response): 31 s on 16 vCPUs (AMD EPYC).", "pydefect, finite-size charge corrections, 19 runs: 2 to 4 s each on 4 vCPUs, summing to 46 s.", "Its runs, timed or not, include those on the perfect crystal, and any on an element, but not those behind its hull of competing phases."]}}